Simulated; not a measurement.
{"formula": "EuRh3C", "space_group": "Pm-3m", "property": "plasma frequency and Fermi velocity", "method": {"name": "r²SCAN", "program": "The DFT code and BoltzTraP2 26.3.1", "known_error": "In our tests on 28 metals, its plasma frequencies missed the measured ones by 13% in the median and were mostly too high, most of all in the magnets Fe and FeSn, at 1.7 and 2.6 times the measured."}, "notes": ["BoltzTraP2 interpolated the bands from 16368 irreducible k-points. The sums over the Fermi surface are at 300 K, without spin–orbit coupling. The plasma frequency is Drude's, unscreened. All electrons are taken to have one mean free path λ, which isn't calculated. Correlations that make electrons heavier are left out.", "These are the figures of the magnetic order that is given, and can change much with that order.", "The remaining notes are on the crystal's structure and ground state.", "r²SCAN puts Eu's filled 4f levels too high, which narrows the gap of a compound of divalent Eu or closes it, and its volume can be 5% too small. It also binds trivalent Eu too weakly, by about 0.6 eV for each Eu atom beyond its usual error, in our test against measurement.", "r²SCAN can choose the wrong magnetic order in a metal."], "structure": {"cell": {"a": 4.184}, "sites": [["Eu", "1a", 0, 0, 0], ["Rh", "3c", 0, 0.5, 0.5], ["C", "1b", 0.5, 0.5, 0.5]], "relaxed_in": "r²SCAN", "starting_structure": "a calculated one from the Materials Project"}, "values": {"plasma_frequency_eV": 2.91, "rms_fermi_velocity_1e5_m_per_s": 1.79, "resistivity_times_mean_free_path_1e-16_ohm_m2": 15.8}, "ground_state": {"method": "r²SCAN", "program": "dft", "energy_above_hull_meV_per_atom": 24, "magnetic_order": "antiferromagnetic"}, "notes_on_the_results": {"notes": ["On their own k-mesh, these sums have 1.49 states per eV and atom at the Fermi level."]}, "run_times": {"this_property": ["r²SCAN single point with band energies, 56 runs (10 atoms, 686 k-points, spin-polarised): from 17 s (bands at 64 k-points) to 57 s (bands at 546 k-points) on 16 vCPUs (AMD EPYC), summing to 33 min.", "BoltzTraP2, band interpolation and Boltzmann transport, 5 runs (10 atoms, 22 bands): from 10 s (64 irreducible k-points) to 49 s (2,238 irreducible k-points) on 4 vCPUs, summing to 97 s.", "BoltzTraP2, band interpolation and Boltzmann transport, 2 runs (10 atoms, 22 bands): 3.1 min (5,984 irreducible k-points) and 24 min (16,368 irreducible k-points) on 32 vCPUs (AMD EPYC).", "Together these used 23 vCPU-hours."]}}